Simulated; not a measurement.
{"formula": "BaAgScSe3", "space_group": "P2_1/m", "property": "point defect", "of": {"defect": "Ba vacancy"}, "method": {"name": "r²SCAN+rVV10 supercell at one k-point, searched from several starting structures in PBEsol, corrected for its size, and set against HSE06's band edges", "program": "VASP 6.6.1, with our DFT code for the band edges and the permittivity, and pydefect 0.10.1 for the correction"}, "notes": ["Charges from +4 to −2 were calculated, in a supercell of 48 atoms whose images lie 10.5 Å apart. There, at one mean-value k-point, away from Γ, VASP relaxed 36 defect structures with PBEsol, and then, with r²SCAN+rVV10, the best at each charge that the defect held. A relaxation stops, often at its first step in the second functional, once it is predicted to gain under 4 meV more in the first or 8 meV in the second, and that gain is counted. One that runs out of steps may have up to 50 meV left. The size correction (after Kumagai and Oba) uses a static permittivity of 13.0 to 18.9 by axis.", "At a charge of 0 or above, the vacancy's holes can bond the anions around it in many ways. So further starting structures brought those anions together, or moved one towards the empty site. The most promising new structures, if any, were also relaxed in r²SCAN+rVV10, and count where it finds them clearly lower. A still lower one isn't ruled out.", "Only the nearest neighbours are listed, so longer bonds may be left out.", "The remaining notes are on the crystal's structure and ground state.", "r²SCAN+rVV10 puts Cu's and Ag's filled d levels too high, so such a compound's gap is typically 0.6 to 1.1 eV too narrow, and can close."], "caution": "Some of these results are doubtful; see the notes after them.", "values": {"host_band_gap_eV": 1.41, "stable_charges": [0, -1, -2], "transition_levels": [{"charges": "0/-1", "above_valence_band_eV": 0.03, "below_conduction_band_eV": 1.39, "kind": "shallow acceptor"}, {"charges": "-1/-2", "above_valence_band_eV": 0.11, "below_conduction_band_eV": 1.3, "kind": "shallow acceptor"}], "formation_energy_with_fermi_level_at_valence_band_top_eV": {"0": 1.62, "-1": 1.65, "-2": 1.76}, "formation_energy_with_fermi_level_in_mid_gap_eV": 0.34, "growth_for_these_energies": {"favours_the_defect": "most", "chemical_potentials_from_elements_at_0_K_eV": {"Ba": -4.81}, "in_equilibrium_with": ["solid BaSc₂Se₄ (structure by analogy)", "solid Ag₂Se from the Materials Project", "solid BaSe₃ from the Materials Project"]}, "opposite_growth": {"chemical_potentials_from_elements_at_0_K_eV": {"Ba": -4.31}, "in_equilibrium_with": ["elemental Ag", "solid BaSc₂Se₄ (structure by analogy)", "solid BaSe from the Materials Project"], "adds_to_formation_energy_eV": 0.51}}, "structure": {"cell": {"a": 8.223, "b": 4.133, "c": 9.457, "beta": 107.6}, "sites": [["Ag", "2e", 0.0871, 0.25, 0.0933], ["Ba", "2e", 0.2249, 0.25, 0.7607], ["Sc", "2e", 0.6813, 0.25, 0.6533], ["Se", "2e", 0.1038, 0.25, 0.3732], ["Se", "2e", 0.544, 0.25, 0.3568], ["Se", "2e", 0.7278, 0.25, 0.9533]], "relaxed_in": "r²SCAN+rVV10", "starting_structure": "a calculated one from the Alexandria database"}, "ground_state": {"method": "r²SCAN+rVV10", "program": "our DFT code", "energy_above_hull_meV_per_atom": 0, "magnetic_order": "none"}, "notes_on_the_results": {"notes": ["Aligned by the mean electrostatic potential, HSE06's valence-band top lies 0.29 eV below r²SCAN+rVV10's, and its conduction-band bottom 0.25 eV above r²SCAN+rVV10's, whose gap is 0.87 eV with the supercell's settings. Unless it is said below, a deep level stays put while those edges move, so its depth changes by that edge's shift.", "The level (0/−1) is shallow: no deeper state of its hole was found by a search that began in PBEsol, and a hydrogen-like model with a calculated band mass of 0.52 free-electron masses binds it by roughly 0.027 eV. The level (−1/−2) is shallow: no deeper state of its hole was found by a search that began in PBEsol, and a hydrogen-like model with a calculated band mass of 0.52 free-electron masses binds it by roughly 0.11 eV.", "At a charge of −2, its 7 nearest Se (at first 3.22 to 3.49 Å away) move by under 0.05 Å on average, and its 3 nearest Ag (at first 3.65 to 3.86 Å away) move by under 0.05 Å on average.", "At a charge of 0 it or the atoms near it can rearrange, but the best such structure that was found misses being stable by 0.51 eV where it comes nearest: one Se atom nearby moves 2.3 Å towards the site, and then has 1 Se at 2.47 Å and 2 Ag at 2.62 to 2.66 Å.", "With the Fermi level at the valence-band top, the formation energy is 3.23 eV at a charge of +3, 2.58 eV at +2 and 2.69 eV at +1. By these runs those charges are never stable, and in a larger cell the defect may not keep them.", "With the Fermi level less than 0.53 eV below the conduction-band bottom its energy is below zero, so it would form until it had pushed the Fermi level back.", "Another form of this crystal is 4 meV per atom lower, so this one may be unstable to a distortion that this supercell can't hold."], "on_the_method": {"known_error": "This sort of defect wasn't checked systematically, but donors' levels deeper than 0.1 eV were 0.4 eV from measured ones on average, and anion vacancies' 0.6 eV; formation energies were 0.5 eV off for Schottky and Frenkel pairs, nearly all in halides, and a like calculation of neutral oxygen vacancies was 0.8 eV off."}}, "run_times": {"this_property": ["Our DFT code, r²SCAN single point, 2 runs (12 atoms): 12 s (36 k-points) and 22 s (120 k-points) on 4 vCPUs (AMD EPYC).", "Our DFT code, r²SCAN single point with band energies (12 atoms, 80 k-points, bands at 141 k-points): 20 s on 16 vCPUs (AMD EPYC).", "Our DFT code, r²SCAN single point with band energies (12 atoms, 80 k-points, bands at 21 k-points): 25 s on 4 vCPUs (AMD EPYC).", "Our DFT code, HSE06 single point with band energies (12 atoms, 48 k-points, bands at 1 k-point): 3.1 min on 16 vCPUs (AMD EPYC).", "Our DFT code, r²SCAN single point with band energies (12 atoms, 70 k-points, bands at 4 k-points): 17 s on 4 vCPUs (AMD EPYC).", "Our DFT code, r²SCAN DFPT Γ-point phonons, permittivity and Born charges with their ground state (12 atoms, 80 k-points, further k-points of its own for the field's response): 2.4 min on 16 vCPUs (AMD EPYC).", "pydefect, finite-size charge corrections, 25 runs: 2 to 3 s each on 4 vCPUs, summing to 53 s.", "Its runs, timed or not, include those on the perfect crystal, and any on an element, but not those behind its hull of competing phases."]}}